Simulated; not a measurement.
{"formula": "C10H18Cl2O2", "space_group": "P2_1", "property": "spin–orbit splittings at the band edges", "method": {"name": "r²SCAN with spin–orbit coupling", "program": "dft", "known_error": "In our tests on 11 semiconductors with no atom heavier than tellurium, r²SCAN's split-off energies were typically 5% under the measured ones (in Carrier and Wei, arXiv:cond-mat/0403409), while its gaps are usually too narrow, and its spin splittings have had only one test against measurement (Sakano et al., arXiv:1205.3005)."}, "notes": ["The bands, and so the gap, were made self-consistent with spin–orbit coupling, with no atom moved.", "Coordinates of k are in the reciprocal axes of the conventional cell.", "The remaining notes are on the crystal's structure and ground state.", "In a crystal of molecules, the gap in r²SCAN+rVV10 was typically 35 to 45% narrower than by G₀W₀ in our tests."], "values": {"r²SCAN_gap_without_the_coupling_eV": 5.23, "r²SCAN_gap_with_the_coupling_eV": 5.23, "valence_top_at": "Γ", "conduction_bottom_at": "zone-boundary point k = (0.5, 0, −0.5)", "valence_spin_splitting_meV": 0, "valence_spin_splitting_coefficient_α_eV_Å": "under 0.05", "conduction_spin_splitting_meV": 0, "conduction_spin_splitting_coefficient_α_eV_Å": "under 0.05"}, "structure": {"cell": {"a": 7.584, "b": 7.839, "c": 9.222, "beta": 93.8}, "sites": [["C", "2a", 0.0249, 0, 0.2263], ["C", "2a", 0.0819, 0.9115, 0.3678], ["C", "2a", 0.0983, 0.306, 0.3044], ["C", "2a", 0.1324, 0.1622, 0.1979], ["C", "2a", 0.1725, 0.5398, 0.7793], ["C", "2a", 0.1907, 0.4714, 0.2679], ["C", "2a", 0.3311, 0.1312, 0.1957], ["C", "2a", 0.3912, 0.4429, 0.2553], ["C", "2a", 0.424, 0.2947, 0.1543], ["C", "2a", 0.4782, 0.6073, 0.2109], ["H", "2a", 0.0036, 0.3015, 0.6178], ["H", "2a", -0.0077, 0.4241, 0.9787], ["H", "2a", 0.0968, 0.659, 0.1366], ["H", "2a", 0.0423, 0.8348, 0.6942], ["H", "2a", 0.0859, 0.2036, 0.0882], ["H", "2a", 0.072, 0.9961, 0.4609], ["H", "2a", 0.1451, 0.2674, 0.4141], ["H", "2a", 0.1739, 0.5654, 0.3538], ["H", "2a", 0.2183, 0.8677, 0.368], ["H", "2a", 0.2075, 0.6139, 0.6851], ["H", "2a", 0.2115, 0.6119, 0.8776], ["H", "2a", 0.2471, 0.4208, 0.7804], ["H", "2a", 0.3567, 0.031, 0.1175], ["H", "2a", 0.3732, 0.3354, 0.0454], ["H", "2a", 0.3857, 0.0891, 0.3026], ["H", "2a", 0.4216, 0.6469, 0.1044], ["H", "2a", 0.4615, 0.7081, 0.2902], ["H", "2a", 0.434, 0.7757, 0.8491], ["O", "2a", 0.0581, 0.878, 0.1134], ["O", "2a", 0.1143, 0.5346, 0.133], ["Cl", "2a", 0.2884, 0.0839, 0.805], ["Cl", "2a", 0.4829, 0.3922, 0.4392]], "relaxed_in": "r²SCAN+rVV10", "starting_structure": "a measured one from the Crystallography Open Database"}, "ground_state": {"method": "r²SCAN+rVV10", "program": "dft", "energy_above_hull_meV_per_atom": 111, "magnetic_order": "none"}, "notes_on_the_results": {"notes": ["Without the coupling, neither edge is a threefold level that lies clear of the other bands, so no split-off energy is given.", "Spins at the valence edge: the band's two branches lie within 1 meV of each other. Near Γ they have no splitting that is linear in k, or one with a coefficient under 0.05 eV Å. The fit gives about 0.006, which is too small to be resolved here.", "Spins at the conduction edge: the band's two branches lie within 1 meV of each other. Near the zone-boundary point k = (0.5, 0, −0.5) they have no splitting that is linear in k, or one with a coefficient under 0.05 eV Å. The fit gives about 0.005, which is too small to be resolved here.", "The remaining notes are on the crystal's structure and ground state.", "Its volume ends 8% smaller than in the measured structure from which it began. The calculation leaves out thermal and zero-point expansion."]}, "run_times": {"this_property": ["r²SCAN single point, 2 runs (64 atoms): 9 s (3×3×3 k-mesh) and 16 s (72 k-points) on 16 vCPUs (AMD EPYC).", "r²SCAN single point with band energies, 3 runs (64 atoms, 3×3×3 k-mesh): from 11 s (bands at 17 k-points) to 33 s (bands at 70 k-points) on 16 vCPUs (AMD EPYC), summing to 57 s.", "r²SCAN+SOC single point with band energies (64 atoms, 3×3×3 k-mesh, with a search for the band edges over many further k-points): 86 s on 16 vCPUs (AMD EPYC).", "Together these used 45 vCPU-minutes."]}}